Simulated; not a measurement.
{"formula": "Ag2RhGa", "space_group": "P4/mmm", "property": "optical response and colour of a metal", "method": {"name": "r²SCAN", "program": "our DFT code", "known_error": "In our tests on 21 metals, its reflectance near 633 nm missed the measured one by 4 percentage points in the median, but by 19 to 28 in copper, TiN and AuAl₂, and in an earlier test by 38 in VN."}, "notes": ["The spectrum is that of independent particles, without local fields or spin–orbit coupling. The free electrons' damping isn't calculated, but taken as 0.1 eV. The transitions between bands are smeared by 0.1 eV, and their lifetimes, which would smooth peaks and dips, are left out.", "A reflectance is a flat surface's at normal incidence, and the colour is that of its mirror reflection in daylight. They and ε are means over polarisations. The film is free-standing and has that mean ε, and the sunlight is AM1.5G. The sphere is far smaller than the wavelength, and a value for a range is a mean over photon energy. The dip is the lowest clear local minimum from 390 to 750 nm, and its place is only rough.", "r²SCAN puts the filled d bands of Ag too high, so any transitions from them begin too low, in a true metal by some tenths of an eV.", "The lowest plasmon is taken as the first energy at which ε₁ rises through zero with an ε₂ under 2, or under 5 if that zero is sharp."], "values": {"unscreened_plasma_energy_of_free_electrons_eV": 4.55, "least_unscreened_plasma_energy_over_polarisations_eV": 3.08, "polarisation_of_plasmon_and_onset": "across c", "lowest_plasmon_eV": null, "interband_onset_eV": null, "reflectance_percent": {"450 nm": 49, "550 nm": 48, "633 nm": 54, "650 nm": 55}, "permittivity_at_633_nm": {"ε1": -3.3, "ε2": 16}, "dip_in_reflectance": {"wavelength_nm": 400, "reflectance_percent": 44}, "interband_ε2": {"0.5 eV": 46, "0.75 eV": 38, "1 eV": 34, "1.25 eV": 27, "1.5 eV": 23, "2 eV": 15, "3 eV": 12, "5 eV": 6.3}, "plasmonic_quality_−ε1/ε2_at_633_nm": 0.21, "colour_CIELAB": {"L*": 75, "a*": 4, "b*": 1, "C*": 5}, "sunlight_absorbed_by_an_opaque_piece_percent": 42, "daylight_through_a_10_nm_film_percent": 31, "width_of_hyperbolic_range_eV": 0.0, "absorption_of_a_small_sphere_in_water_um2_per_um3": {"400 to 700 nm": 17, "700 to 1350 nm": 5.4}, "mean_interband_ε2_from_800_to_2500_nm": 33}, "structure": {"cell": {"a": 3.797, "c": 4.308}, "sites": [["Ag", "2e", 0, 0.5, 0.5], ["Rh", "1a", 0, 0, 0], ["Ga", "1c", 0.5, 0.5, 0]], "relaxed_in": "r²SCAN", "starting_structure": "a guess, made by putting other elements into a known structure and scaling its cell"}, "ground_state": {"method": "r²SCAN", "program": "our DFT code", "energy_above_hull_meV_per_atom": 231, "magnetic_order": "none"}, "repeats": [{"of": "a metal's optical spectrum", "report": ["Where the record gives no value, any figure that this repeat has for it isn't a value either.", "Optical spectrum by independent particles, in VASP with r²SCAN, on the structure that r²SCAN relaxed in our DFT code, without local fields or spin–orbit coupling. It takes from our DFT code what the highest bands add to ε₁. The free electrons' damping isn't calculated, but taken as 0.1 eV. VASP smears the transitions by 0.19 eV, against 0.1 in our DFT code, so more of the lowest ones' absorption can show at 0.5 eV.", "The free electrons' plasma energy is 4.26 eV (4.7 across c and 3.1 along c). The plasmon is given for light polarised across c, where the crystal conducts best. That polarisation's ε₁ first rises through zero at 9.26 eV, but with an ε₂ of 2.5 that is too damped to count as a plasmon. With such a loss a zero counts only if its width is under a fifth of its energy, and this one's width is more than that energy. That polarisation has no plasmon up to 24 eV.", "The transitions between bands give a mean ε₂ of 57 at 0.5 eV, 31 at 1 eV, 15 at 2 eV, 12 at 3 eV and 6.2 at 5 eV. For light polarised across c, their ε₂ is already over 1 at 0.3 eV, the lowest energy that is looked at, so no onset is given.", "At 633 nm (1.96 eV) the mean ε is −3.2 + 16i, so that −ε₁/ε₂ is 0.21, and a flat surface reflects 54%, as a mean over polarisations. By axis it reflects 57% across c and 48% along c, a contrast of 9 points.", "It reflects 48% at 450 nm, 48% at 550 nm and 55% at 650 nm, with a dip to 45% at 400 nm. In daylight that is a lightness L* of 75, with a* = 4 (red is positive and green negative) and b* = 2 (yellow is positive and blue negative), for a chroma of 4.", "An opaque piece absorbs 42% of sunlight (AM1.5G), and a free film 10 nm thick, with its ε averaged over directions, would pass 31% of daylight.", "A sphere of it in water, far smaller than the wavelength, has a cross-section for absorption, in μm² for each μm³, of 17 from 400 to 700 nm and 5.4 from 700 to 1350 nm, as means over photon energy. It has no strong, clear peak between 0.5 and 5 eV, but rises to 75 by 5 eV. The sphere's plasmon needs ε₁ near −3.5 and a small ε₂.", "From 800 to 2500 nm the transitions between bands give a mean ε₂ of 32. Within that range their ε₂ is 57 at 0.5 eV, 34 at 0.75 eV, 31 at 1 eV, 27 at 1.25 eV and 24 at 1.5 eV.", "From 2.03 eV to 3.73 eV, ε₁ is negative for one polarisation and positive for another, and that is the widest of several such stretches. But to count as hyperbolic it has to be larger in size than ε₂ in both, and no such range is 0.05 eV wide. Within that stretch it comes nearest at 3.60 eV, where ε is −3.0 + 14i across c and 3.9 + 18i along c.", "These values are from the mean of the spectra on several k-meshes, whose plasma energies are 4.2, 4.3 and 4.3 eV."]}], "notes_on_the_results": {"notes": ["The free electrons' plasma energy is 4.55 eV (5.1 across c and 3.1 along c). The plasmon is given for light polarised across c, where the crystal conducts best. That polarisation's ε₁ first rises through zero at 9.20 eV, but with an ε₂ of 2.6 that is too damped to count as a plasmon. With such a loss a zero counts only if its width is under a fifth of its energy, and this one's width is more than that energy. That polarisation has no plasmon up to 24 eV.", "Up to 8 eV, the mean ε₂ of the transitions between bands has a local peak of 16 at 3.6 eV. For light polarised across c, the ε₂ of the transitions between bands is already over 1 at 0.3 eV, the lowest energy that is looked at, so no onset is given.", "At 633 nm, depending on the polarisation, it reflects 56% across c and 48% along c, a contrast of 8 points.", "The absorption of a small sphere of it in water has no strong, clear peak between 0.5 and 5 eV, but rises to 72 μm² per μm³ by 5 eV. The sphere's plasmon needs ε₁ near −3.5 and a small ε₂.", "From 2.06 eV to 3.71 eV, ε₁ is negative for one polarisation and positive for another, and that is the widest of several such stretches. But to count as hyperbolic it has to be larger in size than ε₂ in both, and no such range is 0.05 eV wide. Within that stretch it comes nearest at 2.24 eV, where ε is −3.8 + 16i across c and 3.8 + 8.4i along c."]}, "run_times": {"this_property": ["Our DFT code, r²SCAN single point with independent-particle optics (4 atoms, 896 k-points, 448-point k-mesh for the optics, 61 bands, k·p interpolation between the k-points): 31 s on 4 vCPUs (AMD EPYC)."]}}